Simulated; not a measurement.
{"formula": "SrCuCoF6", "space_group": "C2", "property": "lattice thermal conductivity", "of": {"temperature_K": 300}, "method": {"name": "harmonic phonons by finite displacements in r²SCAN+U", "program": "Our DFT code for the forces and phonopy 4.13 for the interpolation, with our own scripts for the force constants and sums", "known_error": "In our tests of r²SCAN, 11 of 136 crystals with a measured structure had an imaginary mode, and in 7 crystals whose lowest mode was at 20i to 73i cm⁻¹, VASP's lay within 9 cm⁻¹ of it."}, "notes": ["Wavevectors q are in the reciprocal axes of the conventional cell. After ≡ comes the shortest equivalent one.", "The remaining notes are on the crystal's structure and ground state.", "r²SCAN+U can choose the wrong magnetic order, or give one to a crystal that really has none."], "caution": "The crystal's structure or ground state is in some doubt; see the notes after the results.", "structure": {"cell": {"a": 5.507, "b": 8.934, "c": 5.215, "beta": 92.59}, "sites": [["Sr", "2a", 0, 0, 0], ["Cu", "2b", 0, 0.3243, 0.5], ["Co", "2b", 0, 0.6647, 0.5], ["F", "4c", 0.1437, 0.4845, 0.7025], ["F", "4c", 0.1693, 0.8066, 0.7412], ["F", "4c", 0.178, 0.1738, 0.6942]], "relaxed_in": "r²SCAN+U (U = 2.3 eV on Co)", "starting_structure": "a calculated one from the Alexandria database"}, "values": {"conductivity_W_per_m_K": null}, "ground_state": {"method": "r²SCAN+U", "program": "our DFT code", "energy_above_hull_meV_per_atom": 47, "magnetic_order": "antiferromagnetic"}, "notes_on_the_results": {"notes": ["No conductivity was calculated, since the Boltzmann equation needs every phonon to be real.", "There are imaginary modes at 1 of the 6 wavevectors that were calculated. The lowest calculated mode is 26i cm⁻¹ at q = (1, 0, 1/2) ≡ (0, 1, 1/2). It has 41% of its kinetic energy on Sr, 39% on F and 12% on Co. F moves furthest. So the crystal would distort at 0 K, unless zero-point motion prevents it. Heat can make such a structure stable, which harmonic phonons can't show.", "The remaining notes are on the crystal's structure and ground state.", "The crystal's relaxation began in space group P312 with 9 atoms in the primitive cell, and didn't keep that symmetry.", "The crystal has moments on Cu, which has no U, and in our tests on such compounds the gap in r²SCAN+U was typically a third of HSE06's."]}, "run_times": {"this_property": ["Our DFT code, r²SCAN+U single point, 128 runs (spin-polarised): from 18 s (18 atoms, 96 k-points) to 71 s (36 atoms, 48 k-points) on 16 vCPUs (AMD EPYC), summing to 93 min.", "Our DFT code, PBEsol+U single point, 4 runs (18 atoms, spin-polarised): from 11 s (24 k-points, light settings) to 24 s (36 k-points) on 4 vCPUs (AMD EPYC), summing to 65 s.", "Our DFT code, PBEsol+U single point (18 atoms, 150 k-points, spin-polarised): 22 s on 16 vCPUs (AMD EPYC).", "Our DFT code, PBEsol+U search for the lowest filling of the orbitals, 2 runs (18 atoms, 12 k-points, spin-polarised, light settings): 11 to 40 s each on 4 vCPUs (AMD EPYC).", "Our DFT code, PBEsol+U relaxation (18 atoms, 36 k-points, spin-polarised, 6 steps): 19 s on 16 vCPUs (AMD EPYC).", "Our DFT code, PBEsol+U single point with band energies, 2 runs (18 atoms, 150 k-points, spin-polarised): 26 s (bands at 40 k-points) and 32 s (bands at 94 k-points) on 16 vCPUs (AMD EPYC).", "Our DFT code, PBEsol+U DFPT permittivity and Born charges with their ground state (18 atoms, 60 k-points, 144-point k-mesh for the field's response in a reduced basis, spin-polarised): 3.9 min on 16 vCPUs (AMD EPYC).", "phonopy, phonon spectrum and thermal properties from given force constants (9 atoms): 3 s on 4 vCPUs (Intel Xeon).", "phonopy, phonon density of states from given force constants (9 atoms): 2 s on 4 vCPUs (Intel Xeon).", "Together these used 26 vCPU-hours."]}}